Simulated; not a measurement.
{"formula": "K2Ca6Si4O15", "space_group": "P2/c", "property": "relaxed structure and formation energy", "method": {"name": "r²SCAN", "program": "dft", "known_error": "On oxides and halides in our tests, it missed measured formation enthalpies by 0.07 eV per atom and volumes by 1% on average. Its competing phases and elements may have used any of our builds. Put on one zero, their energies agreed within 0.13 meV per atom in nine of ten, but about one magnetic run in fifty ended in another state."}, "notes": ["A learned potential took the relaxation's first steps, and DFT finished it. No distortion of lower symmetry was looked for, except any that an order of spins or orbitals brings, so the crystal may be unstable against one.", "The hull is built from a list of measured and predicted phases of these elements, in the same method. Most of those were relaxed by a learned potential and then loosely by DFT, which in a few left the potential's cell as it was.", "A label such as Ca1 counts that element's sites, in the structure's order.", "The formation energy is relative to bcc K, fcc Ca, diamond Si and O₂ molecules.", "Our list of phases has no other structure of this formula, so none was compared.", "The gap in r²SCAN is typically 20 to 30% too narrow, by our tests."], "structure": {"cell": {"a": 7.381, "b": 5.544, "c": 17.156, "beta": 90.33}, "sites": [["K", "4g", 0.0265, 0.2474, 0.417], ["Ca", "2e", 0, 0.7034, 0.25], ["Ca", "2f", 0.5, 0.6505, 0.25], ["Ca", "4g", 0.2455, 0.261, 0.5909], ["Ca", "4g", 0.4898, 0.2342, 0.4194], ["Si", "4g", 0.2241, 0.2114, 0.2369], ["Si", "4g", 0.2673, 0.2492, 0.9341], ["O", "2e", 0, 0.2574, 0.25], ["O", "4g", 0.0726, 0.252, 0.8876], ["O", "4g", 0.2464, 0.072, 0.7156], ["O", "4g", 0.2751, 0.0256, 0.9979], ["O", "4g", 0.2732, 0.3903, 0.1646], ["O", "4g", 0.2935, 0.4937, 0.9867], ["O", "4g", 0.3224, 0.3141, 0.3129], ["O", "4g", 0.4473, 0.2075, 0.8806]], "relaxed_in": "r²SCAN", "before_relaxation": {"source": "a calculated one from the Open Quantum Materials Database", "space_group": "P2/c", "cell": {"a": 7.363, "b": 5.533, "c": 17.127, "beta": 90.14}, "sites": [["K", "4g", 0.0255, 0.2465, 0.417], ["Ca", "2e", 0, 0.7016, 0.25], ["Ca", "2f", 0.5, 0.6506, 0.25], ["Ca", "4g", 0.2456, 0.2608, 0.5911], ["Ca", "4g", 0.4901, 0.2325, 0.4196], ["Si", "4g", 0.2257, 0.2111, 0.2371], ["Si", "4g", 0.2666, 0.2495, 0.9338], ["O", "2e", 0, 0.26, 0.25], ["O", "4g", 0.0706, 0.2523, 0.887], ["O", "4g", 0.2475, 0.0751, 0.7163], ["O", "4g", 0.2726, 0.0258, 0.9989], ["O", "4g", 0.2749, 0.3897, 0.1635], ["O", "4g", 0.2937, 0.4966, 0.9864], ["O", "4g", 0.3235, 0.3174, 0.3135], ["O", "4g", 0.4481, 0.2029, 0.8802]]}}, "values": {"formation_energy_eV_per_atom": -3.157, "energy_above_hull_meV_per_atom": 0, "cohesive_energy_eV_per_atom": 5.95, "band_gap_eV": 5.65, "gap_is_direct": true, "least_direct_gap_eV": 5.65, "density_g_per_cm3": 3.17, "volume_Å3_per_atom": 13.0, "magnetic_order": "none", "dimensions_of_bonding": 3, "is_polar": false, "nearest_neighbours_Å": {"Si–O": 1.59, "Ca–O": 2.24, "K–O": 2.71}, "neighbours": {"K": "11 O at 2.71 to 3.51 Å, 5 Si at 3.22 to 3.43 Å and 4 Ca at 3.38 to 3.46 Å [1 more O at 4.05 Å]", "Ca1": "8 O (5 at 2.28 to 2.47 and 3 at 3.04 to 3.07 Å) [2 more O at 3.39 Å]", "Ca2": "8 O at 2.41 to 2.65 Å [CaO₈ triangular dodecahedron]", "Ca3": "6 O at 2.26 to 2.38 Å [CaO₆ octahedron, angles 76 to 109°]", "Ca4": "7 O at 2.24 to 2.68 Å [1 more O at 3.18 Å]", "Si1 and Si2": "4 O at 1.59 to 1.69 Å [SiO₄ tetrahedron, angles 103 to 119°]", "O1": "2 Si at 1.69 Å (163° apart), 1 Ca at 2.47 Å and 2 K at 2.87 Å", "O2": "1 Si at 1.64 Å, 2 Ca at 2.38 and 2.43 Å and 3 K (2 at 2.84 and 1 at 3.44 Å)", "O3 and O8": "1 Si at 1.62 to 1.63 Å and 3 Ca at 2.28 to 2.56 Å", "O4": "1 Si at 1.66 Å, 3 Ca (1 at 2.26, 1 at 2.52 and 1 at 2.53 Å) and 2 K at 2.75 and 2.94 Å", "O5": "1 Si at 1.63 Å, 4 Ca (3 at 2.32 to 2.65 and 1 at 3.04 Å) and 1 K at 2.73 Å", "O6": "1 Si at 1.64 Å, 3 Ca (1 at 2.28, 1 at 2.39 and 1 at 2.68 Å) and 2 K at 2.71 and 3.20 Å", "O7": "1 Si at 1.59 Å, 2 Ca at 2.24 and 2.53 Å and 1 K at 2.85 Å"}, "shortest_distances_of_other_pairs_Å": {"Ca–Si": 3.08, "Ca–Ca": 3.29, "Si–Si": 3.34, "K–K": 3.97}, "lowest_mixture_of_other_formulas": [{"formula": "Ca2SiO4", "space_group": "Pnma", "share_of_atoms": 0.741, "formation_energy_eV_per_atom": -3.327, "structure_is_from": "the Materials Project"}, {"formula": "K4CaSi3O9", "space_group": "Ama2", "share_of_atoms": 0.18, "formation_energy_eV_per_atom": -2.776, "structure_is_by_analogy": true}, {"formula": "K6Si2O7", "space_group": "P2_1/c", "share_of_atoms": 0.079, "formation_energy_eV_per_atom": -2.369, "structure_is_from": "the Materials Project"}], "energy_above_that_mixture_meV_per_atom": -5}, "notes_on_the_results": {"notes": ["Through its 6 to 8 O, each Ca shares faces with 0 to 2 Ca, edges with 2 to 6 Ca and 0 to 4 Si, and corners with 0 to 4 Ca and 2 to 6 Si. Through its 4 O, Si1 shares edges with 3 Ca, and corners with 5 Ca and 1 Si (Si–O–Si 163°). Through its 4 O, Si2 shares edges with 2 Ca, and corners with 7 Ca. That count leaves out K.", "The relaxed crystal is itself among the listed phases, one from OQMD.", "No moments survive from a start with parallel spins.", "The band gap is direct, at Γ."]}, "run_times": {"relaxation_and_ground_state": ["The learned potential PET-MAD, first guess at the structure, which DFT may not use (54 atoms): 14 s on 4 vCPUs (AMD EPYC).", "r²SCAN single point, 2 runs (54 atoms): 15 s (12 k-points, spin-polarised) and 23 s (60 k-points) on 16 vCPUs (AMD EPYC).", "r²SCAN relaxation (54 atoms, 12 k-points, 5 steps): 16 s on 16 vCPUs (AMD EPYC).", "r²SCAN single point with band energies, 3 runs (54 atoms, 12 k-points): from 13 s (bands at 8 k-points) to 33 s (bands at 41 k-points) on 16 vCPUs (AMD EPYC), summing to 68 s.", "Together these used 33 vCPU-minutes."]}}